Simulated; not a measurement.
{"formula": "La6Ge3S14", "space_group": "P3", "property": "Bader charges", "method": {"name": "r²SCAN, with Bader's analysis of the density", "program": "our DFT code", "known_error": "In our tests on over 100 crystals, our DFT code's and VASP's mean charges of an element differed by 0.01 e in the median, and by about 0.3 e at most, in perchlorates, where our DFT code's match a calculation with all the electrons."}, "notes": ["Sites are numbered by element in the order of the structure's list, and are given only where an element's atoms differ by 0.05 e or more.", "A Bader charge is not an oxidation state: in a salt it's usually smaller, and in an alloy it also counts how the atoms share the space.", "Our own script averages the atoms' charges, and gives any maximum of the density on a bond between two like atoms of a non-metal or metalloid to those atoms.", "The remaining notes are on the crystal's structure and ground state.", "The gap in r²SCAN is typically 20 to 30% too narrow, by our tests."], "structure": {"cell": {"a": 10.438, "c": 5.851}, "sites": [["La", "3d", 0.0226, 0.4564, 0], ["La", "3d", 0.3071, 0.2085, 0.5097], ["Ge", "1a", 0, 0, 0.0945], ["Ge", "1b", "1/3", "2/3", 0.5842], ["Ge", "1c", "2/3", "1/3", 0.2505], ["S", "1a", 0, 0, 0.7214], ["S", "1b", "1/3", "2/3", 0.212], ["S", "3d", 0.0772, 0.2235, 0.2429], ["S", "3d", 0.1879, 0.7442, 0.7357], ["S", "3d", 0.4109, 0.2463, 0.996], ["S", "3d", 0.5046, 0.0837, 0.4834]], "relaxed_in": "r²SCAN", "starting_structure": "a calculated one from the Alexandria database"}, "values": {"mean_charges_e": {"La": 1.96, "Ge": 1.23, "S": -1.1}, "charges_of_unlike_sites_e": {"Ge1": 1.44, "Ge2": 1.44, "Ge3": 0.8, "S1": -1.05, "S2": -1.04, "S3": -1.03, "S4": -1.03, "S5": -1.2, "S6": -1.19}, "mean_basin_volumes_Å3": {"La": 20.9, "Ge": 13.5, "S": 27.6}}, "ground_state": {"method": "r²SCAN", "program": "our DFT code", "energy_above_hull_meV_per_atom": 4, "magnetic_order": "none"}, "run_times": {"this_property": ["Our DFT code, r²SCAN single point with Bader charges (23 atoms, 112 k-points): 45 s on 16 vCPUs (Intel Xeon)."]}}